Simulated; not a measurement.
{"formula": "RhCu5Zn2", "space_group": "Pbam", "property": "Bader charges", "method": {"name": "r²SCAN, with Bader's analysis of the density", "program": "our DFT code", "known_error": "In our tests on over 100 crystals, our DFT code's and VASP's mean charges of an element differed by 0.01 e in the median, and by about 0.3 e at most, in perchlorates, where our DFT code's match a calculation with all the electrons."}, "notes": ["A Bader charge is not an oxidation state: in a salt it's usually smaller, and in an alloy it also counts how the atoms share the space.", "Our own script averages the atoms' charges, and gives any maximum of the density on a bond between two like atoms of a non-metal or metalloid to those atoms.", "Electrons between the atoms, as in an electride, count as an atom's unless the density has a maximum there."], "values": {"mean_charges_e": {"Rh": -0.55, "Cu": -0.02, "Zn": 0.31}, "mean_basin_volumes_Å3": {"Rh": 16.1, "Cu": 11.8, "Zn": 11.3}}, "structure": {"cell": {"a": 5.2, "b": 10.349, "c": 3.631}, "sites": [["Rh", "2a", 0, 0, 0], ["Cu", "2c", 0, 0.5, 0], ["Cu", "4g", 0.0149, 0.2545, 0], ["Cu", "4h", 0.2378, 0.629, 0.5], ["Zn", "4h", 0.2393, 0.876, 0.5]], "relaxed_in": "r²SCAN", "starting_structure": "a calculated one from the Alexandria database"}, "ground_state": {"method": "r²SCAN", "program": "our DFT code", "energy_above_hull_meV_per_atom": 44, "magnetic_order": "none"}, "run_times": {"this_property": ["Our DFT code, r²SCAN single point with Bader charges (16 atoms, 448 k-points): 30 s on 16 vCPUs (Intel Xeon)."]}}